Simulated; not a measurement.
{"material": "amorphous SiO₂/largely crystalline HfO₂ with an oxide layer of 50% Ge and 50% Sr, at 3.6×10¹⁴ cations/cm²", "family": "thinner and thicker dipole layers between amorphous silica and largely crystalline hafnia", "design": {"dopant": "Sr", "codopant": "Ge", "share": 50, "cations": 4}, "added_cations_1e14_per_cm2": {"Ge": 1.81, "Sr": 1.81}, "method": "Learned potentials made this structure. NEP89 quenched the two films, and PET-MAD relaxed them, and then, with every mass set to 25 u, melted the middle of the stack at 5000 K, held it at 3200 K for 4.5 ps, cooled it to 1400 K in 9 ps and then to 100 K, and relaxed it. r²SCAN at 500 eV (PAW, Γ point, dipole correction) then relaxed it for up to 12 steps, towards 0.12 eV/Å. Atoms tagged 0 stayed where the potentials put them, and those tagged 2 moved as one body. The undoped stacks' and crystalline oxides' values were calculated beforehand in the DFT code, with the same PAW files. A threshold shift is the vacuum step of a blank, which is the same stack with a layer of HfO₂, less this stack's. The blank's layer has as many cations as this one. What HSE06 adds to the blank is taken from a blank with eight. No cell was tested for whether bonds still join the silica to the hafnia.", "check_against_measurements": "At this dose the method failed its check. With La, Al and Y, mean shifts from the blank were 0.165 V off, where predicting no shift gives 0.166, though the three came out in the measured order. From the stack with no layer, which wasn't the check's zero, they were 0.05 V off. The measured values were interpolated or scaled from other doses, and the other elements and quantities are unchecked at this one. No measured shift was compared for Ge. Measured with Sr alone, in other stacks: the most negative of five caps of unknown dose (Kirsch et al., Applied Physics Letters, 2008), whose shifts were 0.25 to 0.6 V in size (Sivasubramani et al., VLSI Symposium 2007).", "limits": "There is no silicon channel, gate metal or fixed charge, and the layer was put at the interface by hand. The potentials have no explicit long-range electrostatics. PET-MAD's energies favour large dipoles more than r²SCAN's do, so it probably exaggerates differences between layers. The slab's free faces can set its gap. The melt's height is fixed by an assumed volume for each oxide, which the added thickness mostly repeats.", "note": "This is one small glass. Its step scatters from glass to glass by 0.6 to 1.2 V, depending on the layer, so only the mean of many is a prediction. A state's shares are as the DFT code divides it among the atoms, and another division would give other shares.", "zero_of_the_shifts": "The blank only adds HfO₂ to HfO₂, which should shift nothing, yet its vacuum step lies 0.21 ± 0.05 V from that of the stack with no layer, for an unknown cause. So the zero of these shifts is unsure by about that much, and those from the blank were mostly more negative than the measured ones.", "threshold_shift_of_all_cells_V": {"mean": -0.44, "standard_error": 0.072, "cells": 128, "mean_from_the_stack_with_no_layer": -0.226}, "r2SCAN": {"vacuum_step_hafnia_less_silica_eV": -0.921, "slab_gap_eV": 3.908, "highest_filled_state_shares": {"O": 0.94, "Si": 0.0, "Hf": 0.06, "Ge": 0.0, "Sr": 0.0}, "lowest_empty_state_shares": {"O": 0.48, "Si": 0.0, "Hf": 0.49, "Ge": 0.0, "Sr": 0.02}, "threshold_shift_V": -0.328, "largest_force_left_eV_per_angstrom": 0.064, "dopants": {"Ge": {"effective_coordination_number": 3.96, "oxygen_bond_angstrom": 1.754, "share_of_its_oxygens_on_Si": 0.5, "share_of_its_oxygens_on_Hf": 0.5}, "Sr": {"effective_coordination_number": 6.47, "oxygen_bond_angstrom": 2.663, "share_of_its_oxygens_on_Si": 0.38, "share_of_its_oxygens_on_Hf": 0.69}}, "Si_O_Si_bridges": 44, "oxygens_on_one_Si": 8, "O_O_bonds": 0}, "structure_from_the_learned_potentials": {"cell_angstrom": [10.5, 10.5, 28.0], "elements": "O O O O O O O O O O Si O O Si O Si O Si Si Si O O Si O Si Si O O O O O O O O O Si Si Si Si O O O O Si Si Si Si O O O O O O Si O Si Si Si O Si Si O O O Si O O O O O O O Hf O O Hf O O O Hf Hf O Hf O Hf Hf Hf Hf O Hf O O Hf O O O Hf Hf Hf O O O O O O O O O O O O Hf Hf O Hf Hf O O O Hf O O Hf O O O O O Hf O O O O O O Hf O O Hf O O O O Hf Ge O Sr O O Sr O Ge O O", "tags": "0000001010011001100101110011100000010111111100110101001010111010101111111112112222111122112121221122222111122212112212111111212121221221221122221111111111", "positions_angstrom": [[5.554, 1.892, 6.333], [6.562, 4.452, 5.825], [10.26, 9.547, 7.77], [0.335, 1.472, 8.889], [4.855, 10.169, 7.697], [3.696, 0.195, 5.357], [9.822, 3.162, 13.52], [0.95, 10.071, 5.443], [1.46, 9.859, 12.465], [6.982, 8.707, 7.798], [5.445, 3.518, 6.627], [1.977, 7.349, 12.303], [4.454, 0.838, 11.633], [2.313, 3.588, 6.261], [0.058, 5.784, 8.036], [3.481, 7.412, 9.758], [2.659, 4.979, 12.677], [0.138, 5.9, 6.421], [1.889, 1.726, 8.493], [2.681, 8.808, 12.261], [4.656, 7.613, 8.602], [1.987, 7.167, 9.143], [1.733, 6.133, 13.342], [7.964, 3.413, 9.295], [2.177, 0.62, 5.817], [10.296, 10.442, 9.099], [7.289, 3.83, 12.58], [2.107, 2.09, 12.264], [8.945, 2.196, 11.346], [8.821, 9.131, 5.74], [3.919, 3.954, 6.169], [5.776, 3.847, 8.217], [0.394, 7.495, 6.072], [2.238, 0.575, 7.425], [6.264, 9.827, 5.557], [5.884, 0.213, 11.153], [7.304, 8.705, 6.185], [3.347, 1.956, 11.222], [0.857, 6.009, 9.438], [0.12, 5.758, 13.178], [8.712, 0.573, 9.289], [6.569, 5.369, 10.446], [3.39, 8.703, 10.782], [3.047, 4.822, 11.1], [7.601, 5.665, 6.267], [6.919, 4.729, 9.021], [8.109, 1.932, 9.981], [3.619, 9.152, 13.518], [7.612, 5.646, 7.889], [3.907, 6.082, 10.569], [9.173, 5.46, 5.82], [9.853, 8.144, 12.456], [2.057, 3.175, 7.808], [10.387, 9.056, 6.228], [0.082, 9.618, 10.423], [5.102, 0.3, 6.213], [6.856, 5.32, 12.075], [5.566, 8.991, 8.563], [1.697, 4.789, 10.156], [10.428, 9.582, 12.046], [8.486, 2.731, 12.792], [7.103, 7.134, 5.73], [5.713, 5.815, 13.052], [1.957, 2.213, 5.394], [9.724, 6.598, 12.06], [1.336, 4.87, 5.911], [5.818, 9.507, 10.072], [8.177, 6.266, 12.262], [3.932, 3.468, 11.025], [10.209, 6.383, 10.533], [2.802, 1.49, 9.78], [6.623, 1.474, 10.494], [6.509, 0.912, 18.48], [9.482, 10.272, 17.376], [8.352, 7.347, 18.737], [1.374, 7.24, 21.111], [0.352, 5.459, 16.714], [8.614, 4.629, 18.606], [8.374, 5.874, 22.587], [10.125, 4.575, 22.216], [4.877, 1.991, 21.114], [4.877, 5.872, 22.583], [1.214, 7.444, 16.493], [7.67, 9.412, 15.0], [0.034, 5.187, 18.674], [3.107, 10.426, 15.234], [6.623, 9.824, 22.213], [6.627, 4.578, 22.214], [6.708, 1.766, 16.704], [8.362, 8.696, 17.014], [6.623, 8.351, 20.821], [4.829, 1.871, 19.007], [1.374, 1.989, 21.115], [1.24, 1.645, 18.812], [1.373, 8.68, 22.636], [8.372, 0.622, 22.59], [0.631, 0.851, 17.039], [3.145, 5.732, 18.505], [10.122, 9.826, 22.214], [3.125, 3.101, 20.83], [10.125, 3.101, 20.828], [8.371, 8.681, 22.633], [4.878, 3.431, 22.64], [1.634, 9.44, 16.392], [6.485, 9.478, 18.079], [6.532, 7.183, 16.714], [8.142, 1.922, 18.952], [4.871, 0.622, 22.586], [10.125, 8.351, 20.824], [3.124, 8.352, 20.824], [3.766, 1.71, 14.406], [8.374, 7.239, 21.109], [3.031, 2.519, 18.339], [6.404, 4.359, 17.394], [4.874, 7.24, 21.109], [3.126, 4.575, 22.216], [3.276, 7.18, 17.104], [1.375, 5.87, 22.584], [9.799, 7.771, 16.158], [5.039, 8.228, 17.39], [10.099, 2.638, 16.633], [1.287, 6.865, 18.754], [10.229, 4.127, 15.212], [1.232, 0.998, 14.879], [8.375, 3.432, 22.64], [4.68, 9.421, 15.899], [10.122, 5.822, 20.628], [2.872, 1.195, 16.903], [8.375, 1.989, 21.116], [1.691, 4.207, 18.941], [1.374, 3.429, 22.643], [3.117, 0.573, 20.629], [7.602, 1.703, 13.776], [3.124, 5.824, 20.63], [10.12, 0.573, 20.63], [8.068, 3.158, 17.236], [4.874, 8.68, 22.637], [6.622, 0.574, 20.63], [6.929, 5.878, 18.461], [4.984, 6.776, 18.973], [1.371, 0.621, 22.588], [6.626, 5.824, 20.626], [6.627, 3.102, 20.826], [3.123, 9.827, 22.214], [7.89, 10.481, 13.663], [8.258, 4.191, 15.512], [5.705, 3.485, 14.954], [9.44, 0.064, 12.84], [1.956, 6.695, 14.81], [5.773, 8.015, 13.969], [3.728, 4.183, 17.474], [2.115, 2.294, 14.014], [6.612, 9.996, 12.471], [1.703, 3.764, 14.793]]}, "structure_after_r2SCAN": {"cell_angstrom": [10.5, 10.5, 28.0], "elements": "O O O O O O O O O O Si O O Si O Si O Si Si Si O O Si O Si Si O O O O O O O O O Si Si Si Si O O O O Si Si Si Si O O O O O O Si O Si Si Si O Si Si O O O Si O O O O O O O Hf O O Hf O O O Hf Hf O Hf O Hf Hf Hf Hf O Hf O O Hf O O O Hf Hf Hf O O O O O O O O O O O O Hf Hf O Hf Hf O O O Hf O O Hf O O O O O Hf O O O O O O Hf O O Hf O O O O Hf Ge O Sr O O Sr O Ge O O", "tags": "0000001010011001100101110011100000010111111100110101001010111010101111111112112222111122112121221122222111122212112212111111212121221221221122221111111111", "positions_angstrom": [[5.554, 1.892, 6.333], [6.562, 4.452, 5.825], [10.26, 9.547, 7.77], [0.335, 1.472, 8.889], [4.855, 10.169, 7.697], [3.696, 0.195, 5.357], [10.102, 3.108, 13.38], [0.95, 10.071, 5.443], [1.61, 9.828, 12.431], [6.982, 8.707, 7.798], [5.445, 3.518, 6.627], [2.083, 7.32, 12.205], [4.53, 0.793, 11.562], [2.313, 3.588, 6.261], [0.058, 5.784, 8.036], [3.491, 7.382, 9.722], [2.757, 4.929, 12.553], [0.138, 5.9, 6.421], [1.889, 1.726, 8.493], [2.812, 8.771, 12.195], [4.656, 7.613, 8.602], [1.997, 7.142, 9.121], [1.908, 6.108, 13.255], [7.982, 3.415, 9.268], [2.177, 0.62, 5.817], [10.296, 10.442, 9.099], [7.574, 3.822, 12.455], [2.218, 2.075, 12.184], [9.109, 2.14, 11.238], [8.821, 9.131, 5.74], [3.919, 3.954, 6.169], [5.776, 3.847, 8.217], [0.394, 7.495, 6.072], [2.238, 0.575, 7.425], [6.264, 9.827, 5.557], [5.982, 0.209, 11.124], [7.304, 8.705, 6.185], [3.441, 1.914, 11.139], [0.889, 5.97, 9.42], [0.266, 5.768, 13.192], [8.712, 0.547, 9.242], [6.649, 5.388, 10.453], [3.453, 8.696, 10.698], [3.12, 4.759, 10.98], [7.601, 5.665, 6.267], [6.919, 4.729, 9.021], [8.168, 1.933, 9.938], [3.814, 9.066, 13.407], [7.612, 5.646, 7.889], [3.964, 6.039, 10.482], [9.173, 5.46, 5.82], [9.983, 8.146, 12.446], [2.057, 3.175, 7.808], [10.387, 9.056, 6.228], [0.157, 9.621, 10.403], [5.102, 0.3, 6.213], [7.011, 5.277, 12.062], [5.566, 8.991, 8.563], [1.754, 4.732, 10.065], [10.573, 9.575, 12.024], [8.733, 2.703, 12.698], [7.103, 7.134, 5.73], [5.863, 5.655, 13.087], [1.957, 2.213, 5.394], [9.83, 6.599, 12.082], [1.336, 4.87, 5.911], [5.9, 9.494, 10.059], [8.266, 6.314, 12.297], [4.025, 3.421, 10.888], [10.282, 6.32, 10.559], [2.844, 1.437, 9.73], [6.699, 1.496, 10.502], [6.9, 0.868, 18.269], [9.772, 10.273, 17.178], [8.76, 7.318, 18.494], [1.775, 7.206, 20.88], [0.623, 5.492, 16.535], [8.966, 4.603, 18.412], [8.775, 5.84, 22.356], [10.525, 4.541, 21.985], [5.278, 1.957, 20.883], [5.278, 5.837, 22.352], [1.542, 7.444, 16.369], [7.888, 9.386, 14.882], [0.402, 5.109, 18.472], [3.397, 10.398, 15.093], [7.023, 9.789, 21.982], [7.028, 4.544, 21.983], [7.031, 1.752, 16.512], [8.709, 8.668, 16.78], [7.024, 8.317, 20.59], [5.229, 1.843, 18.783], [1.774, 1.955, 20.884], [1.623, 1.639, 18.635], [1.774, 8.646, 22.405], [8.773, 0.588, 22.359], [0.929, 0.85, 16.896], [3.539, 5.698, 18.265], [10.523, 9.791, 21.983], [3.526, 3.066, 20.598], [10.526, 3.067, 20.597], [8.772, 8.646, 22.402], [5.279, 3.397, 22.409], [1.965, 9.44, 16.298], [6.851, 9.437, 17.884], [6.877, 7.17, 16.484], [8.521, 1.896, 18.733], [5.272, 0.588, 22.355], [10.525, 8.316, 20.593], [3.525, 8.318, 20.593], [3.99, 1.685, 14.23], [8.775, 7.205, 20.878], [3.422, 2.499, 18.138], [6.732, 4.357, 17.226], [5.274, 7.205, 20.878], [3.526, 4.541, 21.985], [3.649, 7.154, 16.891], [1.776, 5.836, 22.353], [10.166, 7.82, 15.889], [5.403, 8.214, 17.191], [10.408, 2.667, 16.486], [1.665, 6.815, 18.535], [10.492, 4.166, 15.036], [1.474, 0.966, 14.794], [8.776, 3.398, 22.409], [4.998, 9.422, 15.725], [10.522, 5.788, 20.397], [3.229, 1.198, 16.717], [8.775, 1.954, 20.885], [2.098, 4.177, 18.698], [1.775, 3.395, 22.412], [3.518, 0.539, 20.398], [7.811, 1.726, 13.696], [3.525, 5.79, 20.398], [10.521, 0.539, 20.4], [8.387, 3.142, 17.044], [5.275, 8.645, 22.406], [7.022, 0.539, 20.398], [7.315, 5.875, 18.248], [5.366, 6.751, 18.751], [1.772, 0.586, 22.357], [7.027, 5.789, 20.395], [7.028, 3.068, 20.596], [3.524, 9.792, 21.983], [8.049, 10.505, 13.585], [8.541, 4.204, 15.332], [5.864, 3.542, 14.936], [9.614, 0.082, 12.809], [2.27, 6.659, 14.69], [6.018, 7.934, 13.836], [4.115, 4.148, 17.218], [2.325, 2.268, 13.924], [6.749, 10.014, 12.426], [1.966, 3.747, 14.705]]}, "run_times": ["melt and quench of 2 cells with the learned potential PET-MAD, 64 runs (154 atoms): 1,842 to 5,367 s each on 4 vCPUs (AMD EPYC, Intel Xeon).", "r²SCAN relaxation, 128 runs (154 atoms): 109 to 813 s each on 16 vCPUs (AMD EPYC, Intel Xeon).", "HSE06 single point, 4 runs (154 atoms): 447 to 645 s each on 16 vCPUs (AMD EPYC)."]}